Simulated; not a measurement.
{"formula": "MnPt5Si", "space_group": "P4/mmm", "property": "magnetocrystalline anisotropy and orbital moments", "method": {"name": "r²SCAN with spin–orbit coupling, in the projected form, by second variation, summed by tetrahedra", "program": "dft", "known_error": "On 20 ferromagnetic metals in our tests, given their measured structures and orders, it had the measured easy direction for 16 and the anisotropy constant within a factor of two for 10, but another order can reverse its sign. r²SCAN has no unique form for spins that can tilt. On 60 random magnets with small cells, in the DFT code but with smearing, older PAW data and coarser k-meshes, the spin–orbit part in its multicollinear form, which we trust less, differed from the projected form's by a median of 21%, and had the other sign for 6. In the projected form, second variation came within 10% of self-consistent runs for 56 of the 58 of those that had both."}, "notes": ["With so heavy an element, second variation can be a third off a self-consistent result.", "The anisotropy is for 0 K, and includes the dipolar energy. We haven't tested the orbital moments against measurements.", "An element's sites are numbered as they come in the structure.", "The remaining notes are on the crystal's structure and ground state.", "r²SCAN can give a metal moments that are too large, or that the real one lacks, and can choose the wrong order."], "values": {"anisotropy_constant_MJ_per_m3": -4.49, "anisotropy_energy_meV_per_magnetic_atom": -3.0, "easy_plane_at_right_angles_to": "c", "direction_is_clear_of_the_k_point_error": true, "field_that_turns_it_out_of_the_plane_T": 24, "spin_magnetisation_T": 0.48, "orbital_moments_μB": {"spins along c": {"Mn": 0.03, "Pt1": -0.014, "Pt2": -0.001}, "spins along a": {"Mn": 0.034, "Pt1": 0.009, "Pt2": -0.006}}}, "structure": {"cell": {"a": 3.907, "c": 6.986}, "sites": [["Mn", "1a", 0, 0, 0], ["Pt", "1c", 0.5, 0.5, 0], ["Pt", "4i", 0, 0.5, 0.2891], ["Si", "1d", 0.5, 0.5, 0.5]], "relaxed_in": "r²SCAN", "starting_structure": "a calculated one from the Alexandria database"}, "ground_state": {"method": "r²SCAN", "program": "dft", "energy_above_hull_meV_per_atom": 6, "magnetic_order": "ferromagnetic"}, "notes_on_the_results": {"notes": ["Spin–orbit coupling is added to the collinear state by second variation. In r²SCAN the spin moments within atomic spheres are Mn 4.10, Pt1 0.14, Pt2 0.06, Si −0.04 μB.", "The spins lie in the plane at right angles to c. Along c they cost 2.99 meV per magnetic atom more, so K = −4.49 MJ/m³, to within about 0.22 from the k-points and how they are summed.", "In meV per magnetic atom, the energy along a less that along c is made of −3.03 from spin–orbit coupling in second variation with smearing, +0.10 from removing the smearing and −0.05 from the dipolar fields between the atoms (without a sample's shape). Half the change in each element's spin–orbit energy is Mn +0.20, Pt −2.61, Si +0.00. That splits what two elements cause together equally between them, and would add up to the first part if second order were exact.", "Orbital moments are means over a site's atoms, projected on orthogonalised (Löwdin) atomic orbitals, in second variation, and positive where parallel to the atom's spin.", "As a magnet it has no easy axis, and so no magnetic hardness.", "The dipolar part is summed over the spin density of the run without spin–orbit coupling. It leaves out each atom's field on itself, taking an atom to be all the points that lie nearest to it.", "In its projected form, r²SCAN sees the spin density only along the direction that is being tested, so a tilt of the spins away from that direction has no exchange field.", "The finest k-mesh has 3,456 points. The directions' energies are summed on it by tetrahedra, which have no smearing but converge more slowly with the k-mesh. The density, the spin and orbital moments and the elements' shares have a Gaussian smearing of 0.1 eV. The PAW data and the cutoff, of 627 eV, are the defaults of the DFT code."]}, "run_times": {"this_property": ["r²SCAN single point (7 atoms, 432 k-points, spin-polarised): 36 s on 4 vCPUs (Intel Xeon).", "NumPy and SciPy, dipolar sum over the spin density: 7 s on 4 vCPUs (Intel Xeon).", "r²SCAN single point with force-theorem magnetic anisotropy, continued from the converged state (7 atoms, 432 k-points, 3,456-point k-mesh for the non-self-consistent bands, spin-polarised): 5.8 min on 4 vCPUs (Intel Xeon).", "Together these used 26 vCPU-minutes."]}}